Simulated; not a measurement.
{"formula": "KSrB5O9", "space_group": "P2_1/c", "property": "band gap", "method": {"name": "HSE06, without phonons or spin–orbit coupling, but for the values that name the coupling", "program": "dft"}, "notes": ["Coordinates of k are in the reciprocal axes of the conventional cell."], "values": {"band_gap_eV": 6.94, "gap_type": "indirect", "valence_top_at": "zone-boundary point k = (0.5, 0, 0)", "conduction_bottom_at": "Γ", "least_direct_gap_eV": 7.0, "least_direct_gap_at": "Γ", "band_gap_with_spin_orbit_eV": 6.94}, "structure": {"cell": {"a": 6.677, "b": 7.956, "c": 14.246, "beta": 93.11}, "sites": [["K", "4e", 0.0004, 0.1538, 0.399], ["Sr", "4e", 0.4221, 0.5155, 0.739], ["B", "4e", 0.0356, 0.2161, 0.6724], ["B", "4e", 0.1177, 0.5057, 0.3067], ["B", "4e", 0.3086, 0.723, 0.3966], ["B", "4e", 0.331, 0.1952, 0.5644], ["B", "4e", 0.4388, 0.713, 0.062], ["O", "4e", 0.055, 0.0998, 0.1962], ["O", "4e", 0.1372, 0.1774, 0.5857], ["O", "4e", 0.1414, 0.1326, 0.7525], ["O", "4e", 0.1725, 0.6671, 0.8412], ["O", "4e", 0.2802, 0.548, 0.3644], ["O", "4e", 0.2915, 0.7355, 0.497], ["O", "4e", 0.373, 0.1709, 0.4718], ["O", "4e", 0.4086, 0.7016, 0.1537], ["O", "4e", 0.4807, 0.2351, 0.6304]], "relaxed_in": "r²SCAN", "starting_structure": "a measured one from the Crystallography Open Database"}, "ground_state": {"method": "r²SCAN", "program": "dft", "energy_above_hull_meV_per_atom": 0, "band_gap_eV": 5.78, "magnetic_order": "none"}, "notes_on_the_results": {"notes": ["Spin–orbit coupling doesn't change the gap in r²SCAN on this structure, and so is taken not to change HSE06's."], "on_the_method": {"known_error": "In our tests on 19 crystals other than halides to which it gave over 6 eV, HSE06 missed the measured gap, mostly an edge of absorption, by 0.65 eV on average, and was usually too narrow."}}, "run_times": {"this_property": ["HSE06 single point with band energies (64 atoms, 8 k-points, bands at 4 k-points): 26 s on 32 vCPUs (AMD EPYC).", "r²SCAN+SOC single point with band energies (64 atoms, 18 k-points, with a search for the band edges over many further k-points): 53 s on 16 vCPUs (AMD EPYC).", "Together these used 28 vCPU-minutes.", "Of these, the runs added for a study of the band edges with spin–orbit coupling (methods run: r²SCAN+SOC) used 14 vCPU-minutes.", "A calculation may also rest on runs that weren't added for it."]}}